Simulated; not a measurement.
{"formula": "InTi2Br8", "space_group": "C2/m", "property": "refractive index and optical absorption", "method": {"name": "r²SCAN+U+rVV10 by independent particles, moved to HSE06's gap, without excitons, local fields, phonons or spin–orbit coupling", "program": "dft", "known_error": "We have no test on magnets, and in our tests on 54 other crystals with direct gaps over 1.2 eV, it missed the refractive index measured below the gap by 3% on average."}, "notes": ["In a magnet one shift for all transitions is crude, and those within an ion's own shell, which colour many such crystals, are missing. Local fields would lower the index and the absorption most for light polarised perpendicular to its chains.", "Spin–orbit coupling, which is left out, may change the gap and this spectrum.", "HSE06 can hold up moments and open a false gap in a compound that is really a metal, as many with one d electron or a mixed valence are.", "The onsets share the error of HSE06's gap. In our tests on 44 magnetic insulators of 3d metals, HSE06 missed the measured gap, mostly an edge of absorption, by 0.7 eV on average, and was usually too wide.", "The remaining notes are on the crystal's structure and ground state.", "In our tests on five chlorides and bromides, the gap in r²SCAN with a U was up to 1.5 eV too narrow.", "r²SCAN+U+rVV10 can choose the wrong magnetic order, or give one to a crystal that really has none.", "A U can give moments to a compound with one d electron that really has none, as it does the metal SrVO₃, and VO₂, whose ions really pair."], "caution": "Some of these results are doubtful; see the notes after them.", "structure": {"cell": {"a": 14.006, "b": 7.996, "c": 6.843, "beta": 96.22}, "sites": [["In", "2a", 0, 0, 0], ["Ti", "4i", 0.1961, 0, 0.6296], ["Br", "4i", 0.1823, 0, 0.275], ["Br", "4i", 0.3571, 0, 0.7749], ["Br", "8j", 0.1004, 0.224, 0.7538]], "relaxed_in": "r²SCAN+U+rVV10 (U = 1.4 eV on Ti)", "starting_structure": "a calculated one from the Alexandria database"}, "values": {"refractive_index_at_long_wavelengths": 2.28, "electronic_permittivity": 5.31, "refractive_index_at_589_nm": 1.77, "refractive_index_at_589_nm_by_polarisation": {"at 33° from a": 1.03, "along b": 1.99, "at 39° from c": 2.3}, "birefringence_at_long_wavelengths": 0.762, "birefringence_at_589_nm": 1.272, "abbe_number": null, "onset_of_direct_absorption_at_1_per_μm_eV": 1.07, "onset_above_band_gap_eV": 0.01, "onset_of_direct_absorption_at_10_per_μm_eV": 1.18, "direct_absorption_at_589_nm_per_μm": 3.3, "efficiency_of_an_ideal_solar_cell_0.5_μm_thick_by_direct_absorption_percent": 29.4}, "ground_state": {"method": "r²SCAN+U+rVV10", "program": "dft", "energy_above_hull_meV_per_atom": 176, "magnetic_order": "antiferromagnetic"}, "notes_on_the_results": {"notes": ["Every transition is moved up by 0.38 eV, which makes the least direct gap 1.07 eV, as in HSE06. That is also its band gap.", "The transition across r²SCAN+U+rVV10's least direct gap is weak: its Kane energy 2|p|²/m is 0.50 eV, as a mean over polarisations. No transition at that point up to 3.0 eV higher has a mean Kane energy of 1 eV.", "The polarisations' onsets lie close together: their spread, from where one reaches 1 per μm to where all do, is 0.05 eV.", "Up to 8 eV, the mean ε₂, smoothed by 0.1 eV, has 5 peaks, of which the lowest in energy and the most prominent are 3.9 at 1.2 eV, 5.6 at 1.7 eV, 4.0 at 5.0 eV and 3.6 at 6.9 eV.", "Light of 589 nm lies above the direct gap, so the index there is the real part of a complex one, which we haven't tested and which can change fast with the wavelength. The mean index rises by 0.3750 from 656 to 486 nm, for an Abbe number of 2.1, which doesn't count, since the crystal absorbs at or near those wavelengths.", "The mean indices, the absorption, its onsets and the efficiency are from n and k averaged over the three principal polarisations, whose permittivities are the eigenvalues of the complex tensor. The electronic permittivity is the mean of those eigenvalues in the static limit, and so needn't be the mean index squared. At 589 nm the three polarisations have indices of 1.03, 1.99 and 2.30, and coefficients 4πk/λ of 0.67, 0.16 and 9.1 per μm. Where the polarisations differ much, a real film or powder can be far from their mean, depending on its grains' size and orientation.", "Sunlight (AM1.5G) offers 44.9 mA/cm² above the band gap of 1.07 eV, of which a film 500 nm thick on a mirror, with no reflection at its front, absorbs 41.3. With only the radiative loss of a perfect absorber with that gap, a film's efficiency would be 29.4%.", "At photon energies where a polarisation has a negative ε₁ and an ε₂ under 0.05, it reflects light and hardly absorbs it, so its k counts as zero in the absorption, the onsets and the efficiency.", "The remaining notes are on the crystal's structure and ground state.", "The crystal's relaxation moved far from the starting structure."]}, "run_times": {"this_property": ["HSE06 single point with band energies, 2 runs (22 atoms, 12 k-points, bands at 4 k-points, spin-polarised): 30 to 39 s each on 32 vCPUs (Intel Xeon).", "PBEsol+U single point, 2 runs (22 atoms, 4 k-points, spin-polarised): 9 to 10 s each on 4 vCPUs (Intel Xeon).", "PBEsol+U search for the lowest filling of the orbitals (22 atoms, 4 k-points, spin-polarised, light settings): 87 s on 4 vCPUs (Intel Xeon).", "r²SCAN+U+rVV10 single point with independent-particle optics (22 atoms, 48 k-points, 12-point k-mesh for the optics, 243 bands, k·p interpolation between the k-points, spin-polarised): 2.5 min on 16 vCPUs (Intel Xeon).", "r²SCAN+U+rVV10 single point with independent-particle optics (22 atoms, 48 k-points, 1 k-point for the optics, 57 empty bands, spin-polarised): 74 s on 16 vCPUs (Intel Xeon).", "Together these used 1.7 vCPU-hours."]}}